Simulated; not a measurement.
{"formula": "Ba2YbNbO6", "space_group": "Fm-3m", "property": "dielectric response", "method": {"name": "r²SCAN finite displacements for the vibrations and the Born charges, by forces and Berry phases, and HSE06 perturbation theory for the electronic permittivity, at 0 K, in its magnetic order and averaged over that order's domains", "program": "dft", "known_error": "In our tests of this method on magnetic insulators in which HSE06 gave a value, most of them with a U, the electronic permittivity was typically 5% from the measured one (12 crystals, whose mean errors reached 10%), and the static one typically 7% (15, many measured at room temperature, whose mean errors reached 21%)."}, "notes": ["Perturbation theory here doesn't take r²SCAN with spin, so the electronic permittivity is HSE06's, on the same structure.", "The indices and the reflectance, at normal incidence, hold well below the gap and above the vibrations, and the polarisability is by Clausius and Mossotti's relation.", "Tensors have x along a and y in the plane of a and b, and a Born tensor is that of the atom at its site's listed position, with a row for each direction of the field.", "The listed frequencies are harmonic, at Γ and transverse, with each degenerate set given once, and a negative one is imaginary. Stability away from Γ wasn't calculated.", "The values leave out spin–orbit coupling.", "The remaining notes are on the crystal's structure and ground state.", "r²SCAN binds trivalent Yb too weakly, by about 0.6 eV for each Yb atom beyond its usual error, and divalent YbCl₂ by 0.4, in our tests against measurement. It also puts Yb's filled 4f levels too high, which narrows the gap of a compound of divalent Yb or closes it.", "Beside the open 4f shell of trivalent Ce, Eu or Yb, the gap in r²SCAN usually opens at the 4f levels, and was 4 to 8 times too narrow in our tests on five oxides.", "With spin–orbit coupling a gap in r²SCAN is usually too narrow, so it needn't be nearer the real one than the gap without.", "r²SCAN can choose the wrong magnetic order, or give one to a crystal that really has none."], "caution": "Some of these results are doubtful; see the notes after them.", "structure": {"cell": {"a": 8.4}, "sites": [["Ba", "8c", 0.25, 0.25, 0.25], ["Yb", "4a", 0, 0, 0], ["Nb", "4b", 0.5, 0.5, 0.5], ["O", "24e", 0.2624, 0, 0]], "relaxed_in": "r²SCAN", "starting_structure": "a calculated one from the Materials Project"}, "values": {"static_permittivity": null, "electronic_permittivity": 4.27, "ionic_permittivity": null, "refractive_index": 2.07, "principal_refractive_indices": [2.066, 2.066, 2.066], "birefringence": 0.0, "reflectance_below_the_gap": 0.121, "electronic_polarisability_Å3_per_formula_unit": 18.4, "static_permittivity_tensor": null, "electronic_permittivity_tensor": [[4.27, 0, 0], [0, 4.27, 0], [0, 0, 4.27]], "born_charges_e": [{"site": "Ba", "mean": 2.74}, {"site": "Yb", "mean": 4.67}, {"site": "Nb", "mean": 7.02}, {"site": "O", "mean": -2.86, "tensor": [[-4.71, 0, 0], [0, -1.94, 0], [0, 0, -1.94]]}], "infrared_active_frequencies_cm-1": [100, 169, 290, 518], "permittivity_that_each_adds": null, "other_optical_frequencies_cm-1": [-44, 99, 195, 379, 538, 801], "highest_polar_longitudinal_frequency_cm-1": 715}, "ground_state": {"method": "r²SCAN", "program": "dft", "energy_above_hull_meV_per_atom": 0, "magnetic_order": "ferromagnetic", "kind_of_order_is_decided_in_this_method": false}, "notes_on_the_results": {"notes": ["The static permittivity is too unsure to count as a result. A vibration at Γ is imaginary, at 44i cm⁻¹, so in r²SCAN the crystal would distort, unless zero-point motion or heat holds it. The ions' response holds only at a minimum. Moving the atoms along the vibration at 44i cm⁻¹ would lower the space group to I4/m, R-3 or C2/m, or further, depending on how its components are combined. As calculated, the static permittivity would be 45.5.", "The lowest optical vibration's kinetic energy is 100% O, and the highest one's 100% O.", "Where the gap without exact exchange is narrow or closed, as it is here, HSE06's electronic permittivity can be far off.", "The structure's symmetry forbids piezoelectricity.", "For comparison, the crystal was relaxed again and calculated wholly in PBEsol, with a U of 5.4 eV on Yb. Its volume there is 1.7% smaller. Its gap on the k-mesh is then 2.05 eV. That gives a mean electronic permittivity of 5.01 and no firm static one, with the lowest vibration at 82i cm⁻¹. That relaxation, and any run in PBEsol with phonons or Berry phases, count in this record's times, but not in its values.", "The remaining notes are on the crystal's structure and ground state.", "A distortion to a lower symmetry strains the crystal by up to 0.2%, which is averaged out in the structure that is given."]}, "run_times": {"this_property": ["r²SCAN finite-difference Γ-point phonons with their ground state (10 atoms, 196 k-points, spin-polarised): 3.3 min on 16 vCPUs (AMD EPYC).", "r²SCAN single point with Berry-phase polarisation (10 atoms, 7×7×7 k-mesh, spin-polarised): 91 s on 4 vCPUs (AMD EPYC).", "r²SCAN single point with Berry-phase polarisation, 8 runs (10 atoms, 7×7×7 k-mesh, spin-polarised): 91 s to 4.0 min each on 16 vCPUs (AMD EPYC), summing to 18 min.", "HSE06 single point (10 atoms, 4×4×4 k-mesh, spin-polarised): 75 s on 16 vCPUs (AMD EPYC).", "HSE06 DFPT permittivity and Born charges with their ground state (10 atoms, 4×4×4 k-mesh, spin-polarised): 5.2 min on 32 vCPUs (AMD EPYC).", "PBEsol+U single point, 4 runs (10 atoms, spin-polarised): from 6 s (50 k-points, light settings) to 19 s (4×4×4 k-mesh) on 4 vCPUs (AMD EPYC), summing to 45 s.", "PBEsol+U search for the lowest filling of the orbitals, 2 runs (10 atoms, 16 k-points, spin-polarised, light settings): 5 to 13 s each on 4 vCPUs (AMD EPYC).", "PBEsol+U relaxation (10 atoms, 4×4×4 k-mesh, spin-polarised, 8 steps): 55 s on 4 vCPUs (AMD EPYC).", "PBEsol+U relaxation (10 atoms, 7×7×7 k-mesh, spin-polarised, 2 steps): 20 s on 16 vCPUs (AMD EPYC).", "PBEsol+U single point with band energies, 2 runs (10 atoms, 7×7×7 k-mesh, spin-polarised): 32 s (bands at 24 k-points) and 41 s (bands at 61 k-points) on 4 vCPUs (AMD EPYC).", "PBEsol+U DFPT Γ-point phonons, permittivity and Born charges with their ground state (10 atoms, 5×5×5 k-mesh, 6×6×6 k-mesh for the field's response in a reduced basis, 10×10×10 k-mesh for the sum of the electric susceptibility, spin-polarised): 2.6 min on 16 vCPUs (AMD EPYC).", "Together these used 9.8 vCPU-hours."]}}